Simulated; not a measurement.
{"formula": "CrNi2Ir2", "space_group": "Immm", "property": "plasma frequency and Fermi velocity", "method": {"name": "r²SCAN", "program": "The DFT code and BoltzTraP2 26.3.1", "known_error": "In our tests on 28 metals, its plasma frequencies missed the measured ones by 13% in the median and were mostly too high, most of all in the magnets Fe and FeSn, at 1.7 and 2.6 times the measured."}, "notes": ["BoltzTraP2 interpolated the bands from 3441 irreducible k-points. The sums over the Fermi surface are at 300 K, without spin–orbit coupling, averaged over magnetic domains. The plasma frequency is Drude's, unscreened. All electrons are taken to have one mean free path λ, which isn't calculated. Correlations that make electrons heavier are left out.", "These are the figures of the magnetic order that is given, and can change much with that order.", "The remaining notes are on the crystal's structure and ground state.", "r²SCAN puts the magnetic metals Cr, Fe and Co too low in energy beside many of their compounds, so one that has been made can seem unstable, most of all where that element is among its competing phases.", "r²SCAN can give a metal moments that are too large, or that the real one lacks, and can choose the wrong order."], "structure": {"cell": {"a": 2.652, "b": 3.603, "c": 13.059}, "sites": [["Cr", "2a", 0, 0, 0], ["Ni", "4i", 0, 0, 0.2042], ["Ir", "4i", 0, 0, 0.3972]], "relaxed_in": "r²SCAN", "starting_structure": "a calculated one from the Alexandria database"}, "values": {"plasma_frequency_eV": 3.91, "rms_fermi_velocity_1e5_m_per_s": 2.48, "resistivity_times_mean_free_path_1e-16_ohm_m2": 8.77, "lowest_plasma_frequency_eV": 3.48, "highest_plasma_frequency_eV": 4.43, "resistivity_times_mean_free_path_along_best_axis_1e-16_ohm_m2": 7.28, "resistivity_times_mean_free_path_along_worst_axis_1e-16_ohm_m2": 10.8}, "ground_state": {"method": "r²SCAN", "program": "dft", "energy_above_hull_meV_per_atom": 91, "magnetic_order": "antiferromagnetic"}, "notes_on_the_results": {"notes": ["The plasma frequency is 4.43 eV along a, 3.76 along b and 3.48 along c, with a root mean square of 3.91. On their own k-mesh, these sums have 1.19 states per eV and atom at the Fermi level.", "The resistivity times λ is 7.28 × 10⁻¹⁶ Ω m² along a, 8.90 along b and 10.8 along c, with a harmonic mean of 8.77."]}, "run_times": {"this_property": ["r²SCAN single point with band energies, 15 runs (10 atoms, 756 k-points, spin-polarised): from 30 s (bands at 204 k-points) to 57 s (bands at 491 k-points) on 16 vCPUs (AMD EPYC), summing to 11 min.", "BoltzTraP2, band interpolation and Boltzmann transport, 3 runs (10 atoms, 20 bands): from 9 s (204 irreducible k-points) to 15 s (1,264 irreducible k-points) on 4 vCPUs (AMD EPYC), summing to 34 s.", "BoltzTraP2, band interpolation and Boltzmann transport (10 atoms, 20 bands, 3,441 irreducible k-points): 47 s on 32 vCPUs (AMD EPYC).", "Together these used 3.4 vCPU-hours."]}}